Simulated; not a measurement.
{"formula": "Nd(SeO3)Cl", "space_group": "Pnma", "property": "effective masses", "method": {"name": "r²SCAN without spin–orbit coupling or phonons, as the bare bands' conductivity masses, averaged over each edge's carriers at 300 K", "program": "Our DFT code and BoltzTraP2 26.3.1"}, "notes": ["A carrier's mass is the harmonic mean over directions.", "The distance to the next band is the least at one k-point, among the states within 0.1 eV of the edge.", "Real 4f levels, which are left out, can lie within the gap, and then take the place of a band edge.", "Coordinates of k are in the reciprocal axes of the conventional cell.", "The remaining notes are on the crystal's structure and ground state.", "Nd is calculated as trivalent, with its 4f electrons held in the core, so their moment and levels are left out. Its PAW file is pslibrary's, regenerated with an added f projector that was set by agreement with VASP.", "The gap in r²SCAN is usually too narrow, but the 4f levels that are left out, above all Pr's and Tb's, can really lie inside a wide gap, and make the real one narrower still."], "caution": "Some of these results are doubtful; see the notes after them.", "values": {"electron_mass_mₑ": 2.7, "electron_masses_by_direction_mₑ": {"along b": 1.6, "along c": 3.9, "along a": 4.2}, "electron_density_of_states_mass_mₑ": 2.5, "effective_density_of_conduction_states_at_300_K_per_cm3": 1e+20, "conduction_bottom_at": "Γ", "distance_to_the_next_conduction_band_eV": 0.0, "hole_mass_mₑ": 7.2, "hole_masses_by_direction_mₑ": {"along c": 4.8, "along a": 7.2, "along b": 14}, "hole_density_of_states_mass_mₑ": 13, "effective_density_of_valence_states_at_300_K_per_cm3": 1.1e+21, "valence_top_at": "near k = (0, 0.4, 0)", "distance_to_the_next_valence_band_eV": 0.0}, "structure": {"cell": {"a": 11.212, "b": 5.354, "c": 13.582}, "sites": [["Nd", "4c", 0.0702, 0.25, 0.0999], ["Nd", "4c", 0.4274, 0.25, 0.1448], ["Se", "4c", 0.1539, 0.25, 0.8169], ["Se", "4c", 0.2609, 0.25, 0.5298], ["Cl", "4c", 0.1674, 0.25, 0.2985], ["Cl", "4c", 0.4814, 0.25, 0.9305], ["O", "4c", 0.1581, 0.25, 0.9398], ["O", "4c", 0.4149, 0.25, 0.5277], ["O", "8d", 0.0589, 0.0031, 0.7929], ["O", "8d", 0.2439, 0.0055, 0.6093]], "relaxed_in": "r²SCAN", "starting_structure": "a measured one from the Crystallography Open Database"}, "ground_state": {"method": "r²SCAN", "program": "our DFT code", "energy_above_hull_meV_per_atom": 0, "magnetic_order_without_4f_moments": "none"}, "notes_on_the_results": {"notes": ["The remaining notes are on the crystal's structure and ground state.", "Learned potentials relaxed some other structures of this formula and put them higher, and DFT didn't calculate them, so one may still be lower."], "on_the_method": {"known_error": "We have no test on bands as narrow as its holes', whose masses depend strongly on the functional, and whose real carriers often hop as small polarons."}}, "run_times": {"this_property": ["Our DFT code, r²SCAN single point with band energies, 6 runs (48 atoms, 12 k-points): from 18 s (bands at 22 k-points) to 3.6 min (bands at 320 k-points) on 16 vCPUs (AMD EPYC), summing to 11 min.", "Our DFT code, r²SCAN single point with band energies (48 atoms, 12 k-points, bands at 1 k-point): 21 s on 4 vCPUs (AMD EPYC).", "BoltzTraP2, band interpolation and Boltzmann transport (48 atoms, 18 bands, 457 irreducible k-points): 9 s on 4 vCPUs (AMD EPYC).", "Together these used 3.1 vCPU-hours."]}}